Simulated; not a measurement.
{"formula": "Ca2RhCu3Ga4", "space_group": "P-4m2", "property": "Bader charges", "method": {"name": "r²SCAN, with Bader's analysis of the density", "program": "our DFT code", "known_error": "In our tests on over 100 crystals, our DFT code's and VASP's mean charges of an element differed by 0.01 e in the median, and by about 0.3 e at most, in perchlorates, where our DFT code's match a calculation with all the electrons."}, "notes": ["Sites are numbered by element in the order of the structure's list, and are given only where an element's atoms differ by 0.05 e or more.", "A Bader charge is not an oxidation state: in a salt it's usually smaller, and in an alloy it also counts how the atoms share the space.", "Our own script averages the atoms' charges, and gives any maximum of the density on a bond between two like atoms of a non-metal or metalloid to those atoms.", "Electrons between the atoms, as in an electride, count as an atom's unless the density has a maximum there."], "structure": {"cell": {"a": 4.035, "c": 10.659}, "sites": [["Ca", "2g", 0, 0.5, 0.2564], ["Rh", "1a", 0, 0, 0], ["Cu", "1b", 0.5, 0.5, 0], ["Cu", "2g", 0, 0.5, 0.6366], ["Ga", "1c", 0.5, 0.5, 0.5], ["Ga", "1d", 0, 0, 0.5], ["Ga", "2g", 0, 0.5, 0.8667]], "relaxed_in": "r²SCAN", "starting_structure": "a calculated one from the Alexandria database"}, "values": {"mean_charges_e": {"Ca": 1.4, "Rh": -0.83, "Cu": -0.51, "Ga": -0.11}, "charges_of_unlike_sites_e": {"Cu1": -0.22, "Cu2": -0.66}, "mean_basin_volumes_Å3": {"Ca": 13.6, "Rh": 21.8, "Cu": 17.4, "Ga": 18.1}}, "ground_state": {"method": "r²SCAN", "program": "our DFT code", "energy_above_hull_meV_per_atom": 21, "magnetic_order": "none"}, "run_times": {"this_property": ["Our DFT code, r²SCAN single point with Bader charges (10 atoms, 486 k-points): 64 s on 4 vCPUs (Intel Xeon)."]}}